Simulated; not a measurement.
{"formula": "Ni2Cu3Zn2", "space_group": "P-1", "property": "orbital make-up of the electronic states", "method": {"name": "r²SCAN, with Löwdin's projections of the states", "program": "our DFT code", "known_error": "In our tests on 61 crystals, our DFT code and VASP agreed within 0.05 eV on a centre and 1 point on a share nine times in ten, but another choice of orbitals often changes a share by 10 to 60% of itself, and typically moves a centre by 0.1 eV, or by 0.3 for an early metal's d and 0.7 for a metal's p."}, "notes": ["Our DFT code projects the states on free atoms' orbitals, made orthogonal by Löwdin's method, and our own script averages over energy, so counts and shares are approximate.", "A shell's centre is the mean energy of the middle 80% of its filled states, over all its element's atoms, and its marks are the means around their 10% and 90% points. Its count includes its share of the bonds, so a formally empty shell has one too.", "In our tests against measurement (in arXiv:1505.05245 and arXiv:2007.11150), r²SCAN put the d states of Zn and Cd 1.6 to 3.2 eV too high.", "Energies are from the Fermi level, and states are counted down to −12 eV, or −17 for Zn 3d. A shell may have gaps between its marks, so its centre is a mean and needn't be a level. Weight in a distant band can pull a mark far out, and the centre too.", "Densities of states are of both spins, and are converged to about 5%, except beside narrow peaks and in dips. Those at the Fermi level are averaged over about 0.1 eV, so beside a steep edge they take in its tail.", "The rest of the states lies in shells that aren't named, such as most elements' outer s, or in no orbital, as between the atoms. Most metals' empty p shells aren't projected on, so their neighbours' counts and shares take in part of that weight."], "structure": {"cell": {"a": 4.381, "b": 4.39, "c": 4.419, "alpha": 99.17, "beta": 99.9, "gamma": 99.61}, "sites": [["Ni", "2i", 0.4262, 0.7169, 0.8591], ["Cu", "1a", 0, 0, 0], ["Cu", "2i", 0.286, 0.1422, 0.5778], ["Zn", "2i", 0.1546, 0.571, 0.2875]], "relaxed_in": "r²SCAN", "starting_structure": "a calculated one from the Alexandria database"}, "values": {"filled_shells": {"Ni 3d": {"electrons_per_atom": 9.0, "centre_eV": -1.59, "lower_mark_eV": -3.5, "upper_mark_eV": -0.6}, "Cu 3d": {"electrons_per_atom": 9.8, "centre_eV": -3.24, "lower_mark_eV": -4.5, "upper_mark_eV": -1.8}, "Zn 3d": {"electrons_per_atom": 10.0, "centre_eV": -7.67, "lower_mark_eV": -8.0, "upper_mark_eV": -6.9}}, "states_at_the_fermi_level_per_eV_per_atom": 0.46, "mean_states_per_eV_per_atom_in_ranges_from_the_fermi_level": {"−1.5 to 0 eV": 1.16, "−0.3 to 0 eV": 0.49, "0 to 0.3 eV": 0.42, "0 to 1.5 eV": 0.32}, "shares_at_the_fermi_level_percent": {"Ni 3d": 50, "Cu 3d": 10, "Zn 3d": 1, "the rest": 39}, "states_at_the_fermi_level_per_eV_per_atom_of_its_element": {"Ni 3d": 0.8, "Cu 3d": 0.11, "Zn 3d": 0.01}}, "ground_state": {"method": "r²SCAN", "program": "our DFT code", "energy_above_hull_meV_per_atom": 63, "magnetic_order": "none"}, "notes_on_the_results": {"notes": ["Within 1.5 eV of the Fermi level the density of states, per eV and atom and averaged over about 0.1 eV, is highest (2.14) at the lower end of that range. Within 1.5 eV of the Fermi level it is lowest (0.23) at +1.35 eV."]}, "run_times": {"this_property": ["Our DFT code, r²SCAN single point with density of states (7 atoms, 648 k-points, 3,840-point k-mesh for the density of states): 54 s on 16 vCPUs (AMD EPYC)."]}}